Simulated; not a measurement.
{"formula": "ScPd4", "space_group": "Imma", "property": "plasma frequency and Fermi velocity", "method": {"name": "r²SCAN", "program": "The DFT code and BoltzTraP2 26.3.1", "known_error": "In our tests on 28 metals, its plasma frequencies missed the measured ones by 13% in the median and were mostly too high, most of all in the magnets Fe and FeSn, at 1.7 and 2.6 times the measured."}, "notes": ["BoltzTraP2 interpolated the bands from 1513 irreducible k-points. The sums over the Fermi surface are at 300 K, without spin–orbit coupling. The plasma frequency is Drude's, unscreened. All electrons are taken to have one mean free path λ, which isn't calculated. Correlations that make electrons heavier are left out."], "values": {"plasma_frequency_eV": 4.05, "rms_fermi_velocity_1e5_m_per_s": 4.28, "resistivity_times_mean_free_path_1e-16_ohm_m2": 14.9, "lowest_plasma_frequency_eV": 3.06, "highest_plasma_frequency_eV": 5.08, "resistivity_times_mean_free_path_along_best_axis_1e-16_ohm_m2": 9.97, "resistivity_times_mean_free_path_along_worst_axis_1e-16_ohm_m2": 21.3}, "structure": {"cell": {"a": 4.205, "b": 5.497, "c": 13.678}, "sites": [["Sc", "4e", 0, 0.25, 0.395], ["Pd", "4a", 0, 0, 0], ["Pd", "4e", 0, 0.25, 0.603], ["Pd", "8h", 0, 0.0029, 0.806]], "relaxed_in": "r²SCAN", "starting_structure": "a calculated one from the Alexandria database"}, "ground_state": {"method": "r²SCAN", "program": "dft", "energy_above_hull_meV_per_atom": 66, "magnetic_order": "none"}, "notes_on_the_results": {"notes": ["The plasma frequency is 5.08 eV along b, 3.76 along c and 3.06 along a, with a root mean square of 4.05. On their own k-mesh, these sums have 0.54 states per eV and atom at the Fermi level.", "The resistivity times λ is 9.97 × 10⁻¹⁶ Ω m² along b, 18.5 along c and 21.3 along a, with a harmonic mean of 14.9."]}, "run_times": {"this_property": ["r²SCAN single point with band energies, 8 runs (10 atoms, 320 k-points): from 8 s (bands at 93 k-points) to 26 s (bands at 578 k-points) on 16 vCPUs (AMD EPYC), summing to 2.3 min.", "BoltzTraP2, band interpolation and Boltzmann transport, 4 runs (10 atoms, 6 bands): from 4 s (93 irreducible k-points) to 16 s (1,513 irreducible k-points) on 4 vCPUs (AMD EPYC), summing to 32 s.", "Together these used 38 vCPU-minutes."]}}